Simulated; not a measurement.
{"formula": "AuAlSe2", "space_group": "Ibam", "property": "point defect", "of": {"defect": "As on Se's site"}, "method": {"name": "r²SCAN+rVV10 supercell at one k-point, searched from several starting structures in PBEsol, corrected for its size, and set against HSE06's band edges", "program": "VASP 6.6.1, with our DFT code for the band edges and the permittivity, and pydefect 0.10.1 for the correction", "known_error": "Twenty-four acceptors' levels were 0.26 eV from measured ones on average, and mostly too deep; formation energies were 0.5 eV off for Schottky and Frenkel pairs, nearly all in halides, and a like calculation of neutral oxygen vacancies was 0.8 eV off."}, "notes": ["Charges from +1 to −1 were calculated, in a supercell of 48 atoms whose images lie 11.3 Å apart. There, at one mean-value k-point, away from Γ, VASP relaxed nine defect structures with PBEsol, and then, with r²SCAN+rVV10, the best at each charge that the defect held. A relaxation stops, often at its first step in the second functional, once it is predicted to gain under 4 meV more in the first or 8 meV in the second, and that gain is counted. One that runs out of steps may have up to 50 meV left. The size correction (after Kumagai and Oba) uses a static permittivity of 5.9 to 9.5 by axis.", "Only the nearest neighbours are listed, so longer bonds may be left out.", "The remaining notes are on the crystal's structure and ground state.", "The gap in r²SCAN+rVV10 is typically 20 to 30% too narrow, by our tests.", "With spin–orbit coupling a gap in r²SCAN+rVV10 is usually too narrow, so it needn't be nearer the real one than the gap without."], "caution": "Some of these results are doubtful; see the notes after them.", "values": {"host_band_gap_eV": 2.03, "stable_charges": [0, -1], "transition_levels": [{"charges": "0/-1", "above_valence_band_eV": 0.07, "below_conduction_band_eV": 1.97, "kind": "shallow acceptor"}], "formation_energy_with_fermi_level_at_valence_band_top_eV": {"0": 1.83, "-1": 1.89}, "formation_energy_with_fermi_level_in_mid_gap_eV": 0.88, "growth_for_these_energies": {"favours_the_defect": "most", "chemical_potentials_from_elements_at_0_K_eV": {"As": -0.14, "Se": -0.18}, "in_equilibrium_with": ["elemental Au", "solid AuSe from the Materials Project", "solid AuAsSe from our own calculations"]}}, "structure": {"cell": {"a": 6.598, "b": 9.407, "c": 6.189}, "sites": [["Au", "4c", 0, 0, 0], ["Al", "4b", 0.5, 0, 0.25], ["Se", "8j", 0.1911, 0.3551, 0]], "relaxed_in": "r²SCAN+rVV10", "starting_structure": "a guess, made by putting other elements into another crystal's structure, and relaxing or resizing it with learned potentials"}, "ground_state": {"method": "r²SCAN+rVV10", "program": "our DFT code", "energy_above_hull_meV_per_atom": 1, "magnetic_order": "none"}, "notes_on_the_results": {"notes": ["Aligned by the mean electrostatic potential, HSE06's valence-band top lies 0.30 eV below r²SCAN+rVV10's, and its conduction-band bottom 0.14 eV above r²SCAN+rVV10's, whose gap is 1.60 eV with the supercell's settings. These values leave out spin–orbit coupling, which narrows the ground state's gap by 0.13 eV. Unless it is said below, a deep level stays put while those edges move, so its depth changes by that edge's shift.", "The level (0/−1) is shallow: no deeper state of its hole was found by a search that began in PBEsol, and a hydrogen-like model with a calculated band mass of 0.31 free-electron masses binds it by roughly 0.066 eV.", "At a charge of −1, it has 2 Al at 2.42 Å and 1 Au at 2.46 Å, where Se had 2 Al at 2.42 Å and 1 Au at 2.45 Å, and lies 0.3 Å off the site.", "With the Fermi level at the valence-band top, the formation energy is 2.98 eV at a charge of +1. By these runs that charge is never stable, and in a larger cell the defect may not keep it.", "With the Fermi level less than 0.14 eV below the conduction-band bottom its energy is below zero, so it would form until it had pushed the Fermi level back.", "The remaining notes are on the crystal's structure and ground state.", "Only estimates put some other structures of this formula higher, so one may still be lower. They rest partly on a stored DFT result in our DFT code's r²SCAN+D4, shifted by a fit to the scale of our DFT code's r²SCAN+rVV10, and partly on a structure that a learned potential relaxed, and DFT didn't."]}, "run_times": {"this_property": ["Our DFT code, r²SCAN single point, 2 runs (8 atoms): 5 s (48 k-points) and 9 s (192 k-points) on 4 vCPUs (AMD EPYC).", "Our DFT code, r²SCAN single point with band energies, 5 runs (8 atoms, 48 k-points): from 5 s (bands at 7 k-points) to 16 s (bands at 76 k-points) on 4 vCPUs (AMD EPYC), summing to 38 s.", "Our DFT code, HSE06 single point with band energies (8 atoms, 48 k-points, bands at 2 k-points): 20 s on 16 vCPUs (AMD EPYC).", "Our DFT code, r²SCAN single point with band energies (8 atoms, 5×5×5 k-mesh, bands at 4 k-points): 9 s on 4 vCPUs (Intel Xeon).", "Our DFT code, r²SCAN DFPT Γ-point phonons, permittivity and Born charges with their ground state (8 atoms, 72 k-points, further k-points of its own for the field's response): 40 s on 16 vCPUs (Intel Xeon).", "pydefect, finite-size charge corrections, 14 runs: 2 to 4 s each on 4 vCPUs (Intel Xeon), summing to 47 s.", "Its runs, timed or not, include those on the perfect crystal, and any on an element, but not those behind its hull of competing phases."]}}